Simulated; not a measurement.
{"formula": "GaAlSb2", "space_group": "I-42d", "property": "dielectric response", "method": {"name": "r²SCAN perturbation theory for the field, and r²SCAN+rVV10 finite displacements for the vibrations, at 0 K", "program": "dft", "known_error": "In our tests against measurements, in r²SCAN, electronic permittivities of main-group and closed-shell compounds were typically 4% too high (65 crystals), and static ones under 20 were 4% off (85, mostly measured at room temperature)."}, "notes": ["In our tests on crystals that have gaps under 1.5 eV and no Pb or Bi, the electronic permittivity was up to 40% off.", "The indices and the reflectance, at normal incidence, hold well below the gap and above the vibrations, and the polarisability is by Clausius and Mossotti's relation. A single permittivity is a mean over directions, and the single index and the reflectance follow from the mean electronic permittivity. The principal indices are listed lowest first, and the birefringence is their spread.", "Tensors have x along a and y in the plane of a and b, and a Born tensor is that of the atom at its site's listed position, with a row for each direction of the field.", "The listed frequencies are harmonic, at Γ and transverse, with each degenerate set given once. Stability away from Γ wasn't calculated.", "The static permittivity is for a cell that keeps its shape, so it leaves out any part from a piezoelectric strain.", "The values leave out spin–orbit coupling.", "The remaining notes are on the crystal's structure and ground state.", "Without spin–orbit coupling, a narrow gap in r²SCAN+rVV10 of a compound of Sb, Te, Hg or Tl can be too wide as well as too narrow.", "With spin–orbit coupling a gap in r²SCAN+rVV10 is usually too narrow, so it needn't be nearer the real one than the gap without."], "caution": "Some of these results are doubtful; see the notes after them.", "structure": {"cell": {"a": 6.141, "c": 12.228}, "sites": [["Ga", "4a", 0, 0, 0], ["Al", "4b", 0, 0, 0.5], ["Sb", "8d", 0.2476, 0.25, 0.125]], "relaxed_in": "r²SCAN+rVV10", "starting_structure": "a calculated one from the Alexandria database"}, "values": {"static_permittivity": 13.4, "electronic_permittivity": 12.2, "ionic_permittivity": 1.25, "refractive_index": 3.49, "principal_refractive_indices": [3.488, 3.494, 3.494], "birefringence": 0.006, "reflectance_below_the_gap": 0.308, "electronic_polarisability_Å3_per_formula_unit": 21.7, "static_permittivity_tensor": [[13.5, 0, 0], [0, 13.5, 0], [0, 0, 13.4]], "electronic_permittivity_tensor": [[12.2, 0, 0], [0, 12.2, 0], [0, 0, 12.2]], "born_charges_e": [{"site": "Ga", "mean": 1.87, "tensor": [[1.87, -0.11, 0], [0.11, 1.87, 0], [0, 0, 1.86]]}, {"site": "Al", "mean": 1.69, "tensor": [[1.72, 0.14, 0], [-0.14, 1.72, 0], [0, 0, 1.64]]}, {"site": "Sb", "mean": -1.78, "tensor": [[-1.8, 0, 0], [0, -1.78, 0.1], [0, 0.19, -1.75]]}], "infrared_active_frequencies_cm-1": [62, 86, 89, 198, 212, 216, 299, 311, 315], "permittivity_that_each_adds": [0.0, 0.04, 0.04, 0.08, 0.26, 0.15, 0.02, 0.22, 0.44], "other_optical_frequencies_cm-1": [86, 141, 141, 159, 210, 322], "highest_polar_longitudinal_frequency_cm-1": 324}, "ground_state": {"method": "r²SCAN+rVV10", "program": "dft", "energy_above_hull_meV_per_atom": 3, "magnetic_order": "none"}, "notes_on_the_results": {"notes": ["The least direct gap is only 1.28 eV in r²SCAN, whose gaps are usually too narrow, so the electronic permittivity and the figures that follow from it may be too large. In our tests r²SCAN's ε∞ was 7% above measurement in GaAs, but 29% in Cu₂O, whose band edge has d states.", "Of the 1.25 that the ions add to the mean permittivity, 0.44 comes from the vibration at 315 cm⁻¹ (kinetic energy 85% Al and 15% Sb), 0.26 from that at 212 cm⁻¹ (63% Ga and 36% Sb) and 0.22 from that at 311 cm⁻¹ (80% Al and 19% Sb). The polar vibrations' mean frequency, weighted by what each adds and taken over inverse squares, is 231 cm⁻¹. That leaves out those under 89 cm⁻¹, which together add only 0.04.", "The lowest optical vibration's kinetic energy is 66% Sb and 27% Ga, and the highest one's 91% Al."]}, "run_times": {"this_property": ["r²SCAN+rVV10 finite-difference Γ-point phonons with their ground state (8 atoms, 5×5×5 k-mesh): 48 s on 16 vCPUs (AMD EPYC).", "r²SCAN DFPT permittivity and Born charges with their ground state (8 atoms, 5×5×5 k-mesh, 9×9×9 k-mesh for the density and further k-points of its own for the field's response): 66 s on 16 vCPUs (AMD EPYC).", "Together these used 30 vCPU-minutes."]}}